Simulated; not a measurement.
{"material": "amorphous SiO₂/largely crystalline HfO₂ with an oxide layer of 75% Sc and 25% Ga", "family": "dipole layers between amorphous silica and largely crystalline hafnia", "design": {"dopant": "Ga", "codopant": "Sc", "share": 75}, "added_cations_1e14_per_cm2": {"Ga": 1.81, "Sc": 5.44}, "method": "Learned potentials made this structure. NEP89 quenched the two films, and PET-MAD relaxed them, and then, with every mass set to 25 u, melted the middle of the stack at 5000 K, held it at 3200 K for 4.5 ps, cooled it to 1400 K in 9 ps and then to 100 K, and relaxed it. r²SCAN at 500 eV (PAW, Γ point, dipole correction) then relaxed it for up to 12 steps, towards 0.12 eV/Å. Atoms tagged 0 stayed where the potentials put them, and those tagged 2 moved as one body. The undoped stacks' and crystalline oxides' values were calculated beforehand in the DFT code, with the same PAW files. A threshold shift is the vacuum step of a blank, which is the same stack with a layer of HfO₂, less this stack's.", "check_against_measurements": "This method missed its check: for six elements, differences between mean shifts were 0.32 V off, where 0.25 was allowed and predicting no change gives 0.44. That supports a large change's direction, and not its size. The other quantities are unchecked. No measured shift was compared for Ga. Measured with Sc alone, in other stacks: −0.05 V for a whole film of its oxide, with fixed charge taken out (Adachi et al., ECS Transactions 11(4), 157, 2007).", "limits": "There is no silicon channel, gate metal or fixed charge, and the layer was put at the interface by hand. The potentials have no explicit long-range electrostatics. PET-MAD's energies favour large dipoles more than r²SCAN's do, so it probably exaggerates differences between layers. The slab's free faces can set its gap. The melt's height is fixed by an assumed volume for each oxide, which the added thickness mostly repeats.", "note": "This is one small glass. Its step scatters from glass to glass by 0.6 to 1.2 V, depending on the layer, so only the mean of many is a prediction. A state's shares are as the DFT code divides it among the atoms, and another division would give other shares.", "zero_of_the_shifts": "The blank only adds HfO₂ to HfO₂, which should shift nothing, yet its vacuum step lies 0.26 ± 0.05 V from that of the stack with no layer, for an unknown cause. So the zero of these shifts is unsure by about that much, and those from the blank were mostly more negative than the measured ones. This layer's mean shift is negative from the blank and positive from the stack with no layer, so the calculation doesn't show which way it moves a threshold.", "threshold_shift_of_all_cells_V": {"mean": -0.206, "standard_error": 0.065, "cells": 125, "mean_from_the_stack_with_no_layer": 0.062}, "r2SCAN": {"vacuum_step_hafnia_less_silica_eV": -1.585, "slab_gap_eV": 4.382, "highest_filled_state_shares": {"O": 0.95, "Si": 0.0, "Hf": 0.05, "Sc": 0.0, "Ga": 0.0}, "lowest_empty_state_shares": {"O": 0.52, "Si": 0.07, "Hf": 0.01, "Sc": 0.1, "Ga": 0.3}, "threshold_shift_V": -0.06, "largest_force_left_eV_per_angstrom": 0.118, "dopants": {"Ga": {"effective_coordination_number": 3.41, "oxygen_bond_angstrom": 1.795, "share_of_its_oxygens_on_Si": 0.71, "share_of_its_oxygens_on_Hf": 0.43}, "Sc": {"effective_coordination_number": 4.35, "oxygen_bond_angstrom": 2.067, "share_of_its_oxygens_on_Si": 0.4, "share_of_its_oxygens_on_Hf": 0.55}}, "Si_O_Si_bridges": 42, "oxygens_on_one_Si": 12, "O_O_bonds": 0}, "structure_from_the_learned_potentials": {"cell_angstrom": [10.5, 10.5, 29.0], "elements": "O O O O O O Si Si Si O O O Si O Si Si Si Si O O O O O Si O O O Si O O Si O O O Si O O O Si O O Si O O O O O Si Si O Si O O O O O Si O O Si O Si O Si Si Si O O Si O O O O Hf Hf O Hf Hf O O Hf O O O Hf O O O O O O O Hf O Hf O O O O O Hf Hf O O O Hf Hf Hf O Hf O Hf O O O Hf O Hf O O O O O Hf O O O O O Hf O O Hf O Hf O O O Hf O O Hf Hf O O Sc O Sc O Sc O O Ga O Sc Sc O O Ga O O Sc O O", "tags": "11001100000011010001100001110101101101101100000100001011100001010101011112222112122221212122212121222122211211112112121221211112221211111111221211111111111111111111", "positions_angstrom": [[8.224, 6.401, 13.037], [2.678, 5.46, 10.909], [2.245, 6.961, 6.272], [9.739, 0.756, 5.485], [9.867, 1.614, 10.012], [7.751, 10.249, 9.739], [4.377, 3.445, 7.053], [8.325, 4.834, 6.833], [2.793, 5.748, 7.2], [3.972, 4.904, 6.421], [1.731, 2.239, 9.123], [9.006, 8.667, 5.813], [6.116, 9.906, 14.539], [10.012, 7.741, 14.852], [6.05, 4.673, 9.061], [8.678, 0.701, 10.685], [5.438, 9.182, 6.889], [8.047, 7.608, 6.61], [8.058, 1.578, 7.256], [1.335, 0.88, 11.543], [3.857, 7.732, 10.982], [2.16, 9.079, 8.022], [0.265, 2.458, 7.062], [9.608, 6.411, 8.844], [4.755, 3.789, 8.613], [6.997, 3.894, 10.083], [0.343, 10.05, 14.818], [0.493, 9.968, 11.624], [3.973, 8.956, 6.214], [8.667, 4.088, 12.008], [6.451, 1.424, 7.133], [7.683, 1.73, 11.383], [1.003, 3.469, 11.278], [10.213, 9.863, 7.692], [9.162, 5.641, 11.968], [0.24, 5.647, 12.482], [1.187, 9.284, 5.615], [5.353, 5.871, 9.932], [6.049, 2.351, 13.911], [9.506, 5.06, 7.946], [9.264, 6.156, 10.414], [1.638, 4.791, 11.991], [5.422, 9.258, 8.532], [1.712, 4.614, 7.672], [3.032, 2.526, 6.939], [6.487, 8.022, 6.483], [5.645, 2.652, 6.421], [3.788, 6.383, 10.089], [9.346, 2.083, 6.396], [3.34, 6.514, 8.512], [2.411, 8.58, 6.486], [6.914, 4.845, 7.68], [7.38, 8.911, 14.901], [8.411, 7.38, 8.219], [0.628, 9.364, 10.154], [9.416, 10.305, 11.834], [0.872, 2.068, 10.49], [0.404, 7.352, 8.615], [8.251, 6.157, 5.896], [1.647, 2.975, 7.694], [6.047, 0.08, 6.33], [0.829, 8.576, 14.284], [5.942, 1.275, 8.666], [7.356, 3.281, 11.516], [10.173, 9.781, 6.071], [6.117, 10.384, 9.502], [8.738, 3.546, 5.912], [5.38, 10.323, 10.928], [0.667, 8.96, 8.636], [6.119, 3.259, 12.559], [0.98, 8.854, 12.67], [5.072, 8.993, 13.633], [4.066, 4.596, 17.924], [2.225, 4.671, 21.983], [9.222, 4.665, 21.989], [0.473, 0.53, 21.691], [0.478, 7.255, 23.084], [7.516, 8.271, 19.304], [5.84, 9.632, 19.791], [7.476, 5.78, 21.704], [9.208, 0.573, 18.312], [7.476, 0.531, 21.698], [5.728, 6.111, 23.515], [0.458, 3.252, 21.5], [3.974, 2.002, 23.084], [9.217, 9.668, 19.853], [2.223, 0.862, 23.501], [2.19, 5.488, 16.02], [5.722, 3.299, 23.468], [2.121, 9.632, 19.833], [2.233, 8.555, 23.447], [3.992, 8.504, 21.496], [0.469, 2.003, 23.083], [5.794, 4.42, 19.815], [3.983, 7.257, 23.083], [7.667, 6.996, 17.565], [9.229, 8.552, 23.461], [5.716, 7.152, 19.251], [2.229, 6.115, 23.507], [2.217, 3.301, 23.45], [5.728, 9.916, 21.979], [0.458, 8.255, 19.37], [9.225, 0.857, 23.509], [3.978, 0.531, 21.689], [5.733, 8.553, 23.459], [7.438, 3.123, 19.429], [5.837, 0.441, 18.173], [5.728, 4.666, 21.992], [3.958, 9.862, 18.081], [4.113, 3.125, 19.333], [2.226, 4.403, 19.806], [5.802, 5.771, 17.733], [5.72, 0.856, 23.507], [2.355, 1.92, 19.435], [9.2, 7.145, 19.612], [7.472, 2.003, 23.091], [7.504, 1.779, 17.849], [9.224, 9.916, 21.982], [5.426, 10.477, 15.937], [9.231, 6.109, 23.513], [3.982, 3.252, 21.503], [0.359, 9.677, 17.839], [3.98, 5.779, 21.699], [2.151, 0.382, 18.181], [0.443, 1.698, 17.8], [5.749, 1.849, 19.683], [9.253, 1.972, 19.722], [9.216, 3.3, 23.467], [7.47, 3.25, 21.506], [2.226, 9.921, 21.976], [9.065, 5.305, 15.871], [0.475, 5.777, 21.698], [3.969, 8.28, 19.322], [4.43, 1.9, 17.603], [0.526, 3.082, 19.394], [9.193, 4.469, 19.787], [0.446, 4.386, 17.878], [0.45, 6.902, 17.812], [2.181, 5.669, 18.085], [2.272, 7.144, 19.55], [0.472, 8.502, 21.498], [7.481, 7.257, 23.09], [9.27, 5.731, 18.071], [7.482, 8.501, 21.501], [10.402, 3.159, 15.097], [7.783, 6.638, 14.957], [2.23, 7.959, 14.755], [0.666, 4.988, 14.8], [2.408, 0.845, 16.154], [9.119, 9.4, 15.795], [5.765, 6.212, 15.73], [7.475, 4.385, 17.755], [4.771, 8.95, 11.863], [7.642, 9.693, 17.802], [8.5, 3.2, 16.113], [0.532, 1.394, 15.639], [4.527, 2.384, 14.449], [6.509, 0.766, 13.731], [4.108, 1.388, 15.854], [2.189, 4.595, 13.476], [3.8, 7.1, 17.473], [3.613, 6.772, 15.496], [7.082, 3.044, 14.938], [9.132, 0.88, 16.165]]}, "structure_after_r2SCAN": {"cell_angstrom": [10.5, 10.5, 29.0], "elements": "O O O O O O Si Si Si O O O Si O Si Si Si Si O O O O O Si O O O Si O O Si O O O Si O O O Si O O Si O O O O O Si Si O Si O O O O O Si O O Si O Si O Si Si Si O O Si O O O O Hf Hf O Hf Hf O O Hf O O O Hf O O O O O O O Hf O Hf O O O O O Hf Hf O O O Hf Hf Hf O Hf O Hf O O O Hf O Hf O O O O O Hf O O O O O Hf O O Hf O Hf O O O Hf O O Hf Hf O O Sc O Sc O Sc O O Ga O Sc Sc O O Ga O O Sc O O", "tags": "11001100000011010001100001110101101101101100000100001011100001010101011112222112122221212122212121222122211211112112121221211112221211111111221211111111111111111111", "positions_angstrom": [[8.39, 6.561, 12.98], [2.712, 5.446, 10.843], [2.245, 6.961, 6.272], [9.739, 0.756, 5.485], [9.9, 1.598, 9.992], [7.747, 10.261, 9.772], [4.377, 3.445, 7.053], [8.325, 4.834, 6.833], [2.793, 5.748, 7.2], [3.972, 4.904, 6.421], [1.731, 2.239, 9.123], [9.006, 8.667, 5.813], [6.346, 10.033, 14.372], [10.338, 7.976, 14.837], [6.05, 4.673, 9.061], [8.713, 0.704, 10.687], [5.438, 9.182, 6.889], [8.047, 7.608, 6.61], [8.058, 1.578, 7.256], [1.371, 0.919, 11.545], [3.911, 7.717, 11.0], [2.16, 9.079, 8.022], [0.265, 2.458, 7.062], [9.608, 6.411, 8.844], [4.755, 3.789, 8.613], [7.1, 3.926, 9.996], [0.586, 10.304, 14.553], [0.546, 10.001, 11.602], [3.973, 8.956, 6.214], [8.756, 4.171, 11.986], [6.451, 1.424, 7.133], [7.783, 1.8, 11.359], [0.999, 3.493, 11.253], [10.213, 9.863, 7.692], [9.281, 5.71, 11.96], [0.361, 5.699, 12.455], [1.187, 9.284, 5.615], [5.376, 5.868, 9.935], [6.196, 2.471, 13.752], [9.506, 5.06, 7.946], [9.322, 6.19, 10.408], [1.703, 4.787, 11.942], [5.422, 9.258, 8.532], [1.712, 4.614, 7.672], [3.032, 2.526, 6.939], [6.487, 8.022, 6.483], [5.645, 2.652, 6.421], [3.817, 6.387, 10.073], [9.346, 2.083, 6.396], [3.34, 6.514, 8.512], [2.411, 8.58, 6.486], [6.914, 4.845, 7.68], [7.663, 9.121, 14.701], [8.411, 7.38, 8.219], [0.627, 9.422, 10.126], [9.459, 10.306, 11.838], [0.887, 2.084, 10.486], [0.404, 7.352, 8.615], [8.251, 6.157, 5.896], [1.647, 2.975, 7.694], [6.047, 0.08, 6.33], [1.118, 8.794, 14.189], [5.942, 1.275, 8.666], [7.477, 3.364, 11.434], [10.173, 9.781, 6.071], [6.118, 10.388, 9.5], [8.738, 3.546, 5.912], [5.364, 10.347, 10.919], [0.667, 8.96, 8.636], [6.217, 3.409, 12.432], [1.139, 8.862, 12.553], [5.275, 9.014, 13.601], [4.432, 4.862, 17.682], [2.622, 4.984, 21.724], [9.619, 4.978, 21.731], [0.87, 0.842, 21.433], [0.875, 7.567, 22.826], [7.902, 8.559, 19.049], [6.254, 9.941, 19.54], [7.873, 6.093, 21.446], [9.597, 0.863, 18.086], [7.873, 0.844, 21.44], [6.124, 6.423, 23.257], [0.854, 3.564, 21.242], [4.371, 2.314, 22.826], [9.594, 9.964, 19.607], [2.62, 1.174, 23.243], [2.598, 5.848, 15.784], [6.118, 3.612, 23.21], [2.49, 9.92, 19.597], [2.63, 8.867, 23.189], [4.389, 8.816, 21.237], [0.866, 2.315, 22.825], [6.173, 4.731, 19.554], [4.38, 7.569, 22.825], [8.045, 7.276, 17.292], [9.626, 8.864, 23.203], [6.116, 7.453, 19.038], [2.626, 6.427, 23.249], [2.613, 3.614, 23.192], [6.125, 10.229, 21.721], [0.835, 8.539, 19.126], [9.622, 1.169, 23.25], [4.374, 0.844, 21.431], [6.13, 8.865, 23.2], [7.816, 3.413, 19.183], [6.21, 0.73, 17.945], [6.124, 4.978, 21.733], [4.324, 10.152, 17.889], [4.468, 3.403, 19.086], [2.599, 4.707, 19.551], [6.147, 6.031, 17.565], [6.116, 1.169, 23.248], [2.719, 2.22, 19.21], [9.57, 7.436, 19.354], [7.869, 2.315, 22.833], [7.877, 2.054, 17.627], [9.621, 10.228, 21.724], [5.732, 10.645, 15.782], [9.628, 6.422, 23.254], [4.379, 3.565, 21.244], [0.729, 9.962, 17.608], [4.377, 6.091, 21.441], [2.504, 0.664, 17.968], [0.818, 1.982, 17.565], [6.119, 2.157, 19.436], [9.634, 2.275, 19.479], [9.612, 3.612, 23.208], [7.867, 3.562, 21.248], [2.623, 10.233, 21.717], [9.403, 5.518, 15.676], [0.871, 6.09, 21.44], [4.348, 8.567, 19.094], [4.741, 2.145, 17.378], [0.905, 3.388, 19.129], [9.592, 4.768, 19.518], [0.847, 4.67, 17.583], [0.833, 7.182, 17.588], [2.568, 5.977, 17.839], [2.654, 7.439, 19.32], [0.869, 8.815, 21.24], [7.877, 7.569, 22.832], [9.654, 6.007, 17.811], [7.879, 8.813, 21.242], [10.643, 3.375, 14.923], [8.055, 6.882, 14.892], [2.583, 8.348, 14.642], [0.948, 5.197, 14.736], [2.691, 0.974, 15.936], [9.378, 9.673, 15.598], [6.098, 6.45, 15.558], [7.827, 4.653, 17.52], [4.795, 8.968, 11.855], [8.036, 9.967, 17.533], [8.764, 3.392, 15.873], [0.851, 1.628, 15.384], [4.673, 2.511, 14.261], [6.612, 0.874, 13.505], [4.379, 1.514, 15.677], [2.329, 4.593, 13.388], [4.211, 7.392, 17.286], [4.014, 7.14, 15.296], [7.261, 3.092, 14.792], [9.47, 1.151, 15.952]]}, "run_times": ["melt and quench of 2 cells with the learned potential PET-MAD, 64 runs (164 atoms): 4,152 to 5,146 s each on 4 vCPUs (AMD EPYC).", "r²SCAN relaxation, 127 runs (164 atoms): 97 to 1,127 s each on 16 vCPUs (AMD EPYC, Intel Xeon).", "HSE06 single point, 4 runs (164 atoms): 407 to 981 s each on 16 vCPUs (AMD EPYC, Intel Xeon)."]}